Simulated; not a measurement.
{"material": "amorphous Ge₃₆S₆₄", "family": "selector and phase-change alloys", "design": {"base": "S", "second": "Ge", "second_percent": 36, "third": null, "third_percent": 0, "fourth": null, "fourth_percent": 0}, "nominal_atomic_percent": {"Ge": 36.0, "S": 64.0}, "method": "One cell of this glass, which learned potentials quenched from the melt and DFT then relaxed. One cell's values scatter about the glass's. The melts were cooled under a load, which was chosen to bring six trial glasses near their measured densities. So fast a quench leaves more disorder than a real glass has, and the composition may really crystallise or unmix. VASP then calculated the cells in r²SCAN+rVV10 at one k-point, without spin. A cell counts as relaxed if no force is over 0.15 eV/Å. A learned potential proposes how the ions follow a strain or a field, and directions in which it slides are pinned. That can leave one cell's modulus a fifth too high. The moduli are Voigt's averages, an upper bound. Neighbours are counted within 0.4 Å of the sum of their covalent radii but not across four-membered rings, and their means are over the atoms. The mean bond length averages each kind of bond's median. The formation energy is from the elements' crystals and molecules, whose runs had their own cutoff and k-meshes, with no correction. The electrons' responses are plain r²SCAN's. The spectrum is of independent electrons on a finer mesh, with the empty bands raised by HSE06's shift. Tauc's line is fitted where α is 100,000 to 400,000 per cm. The index is at 1550 nm, from that spectrum alone. The index leaves out the defects' absorption, below the Tauc gap or under 0.25 eV in r²SCAN. A nearly gapless cell's index can be a fifth from the others'.", "check_against_measurements": {"summary": "Against measurements on chalcogenide films and glasses, this method's mean error, and its root-mean-square error in a change, were: density 3% low and 4% (32 cases, and 1 with no value); Young's modulus 14% low and 20% (32 cases); index 7% high and 11% (18 cases); dielectric constant κ 4% high and 24% (8 cases, and 2 with no value); Tauc gap 22% low and 29% (27 cases). Over amorphous materials of all sorts, they were 1% high and 2% for 50 bond lengths, and 1% high and 13% for 53 coordination numbers. Between like materials the Tauc gap did no better than predicting no change. There were too few cases to judge dielectric constant κ. No formation energy or thermal conductivity was compared.", "properties": {"density": {"bar": "met", "least_change_taken_as_resolved": "10%"}, "Young's modulus": {"bar": "missed, with an error in a change of 20%, against a bar of 13% and 44% for predicting no change", "least_change_taken_as_resolved": "22%"}, "refractive index": {"bar": "missed, with an error in a change of 11%, against a bar of 3.5% and 22% for predicting no change", "least_change_taken_as_resolved": "13%"}, "mean bond length": {"bar": "missed, with an error in a change of 2.7% among films, against a bar of 2% and 22% for predicting no change", "least_change_taken_as_resolved": "4%"}, "mean coordination number": {"bar": "missed, with an error in a change of 13% (15% among films), against a bar of 10% and 69% for predicting no change", "least_change_taken_as_resolved": "17%"}}, "failed": {"Tauc gap, between like materials": "an error in a change of 29%, against a bar of 9% and 24% for predicting no change"}}, "atoms_in_the_cell": {"Ge": 36, "S": 64}, "density_g_per_cm3": 2.978, "youngs_modulus_gpa": 23.752, "mean_coordination": 2.68, "mean_bond_length_angstrom": 2.247, "formation_energy_ev_per_atom": -0.271, "static_dielectric_constant": 7.401, "refractive_index": 2.248, "tauc_gap_ev": 2.115, "bulk_modulus_gpa": 14.996, "shear_modulus_gpa": 9.608, "electronic_dielectric_constant": 5.046, "hse06_gap_between_levels_at_gamma_ev": 1.994, "failures": [], "structure_from_the_learned_potential": {"cubic_cell_side_angstrom": 13.699, "positions_angstrom": {"Ge": [[2.461, 1.216, 12.522], [3.577, 3.482, 10.005], [2.891, 6.138, 2.783], [5.379, 10.175, 11.992], [7.469, 12.267, 0.339], [5.074, 11.347, 2.875], [6.505, 5.308, 10.573], [0.439, 2.034, 9.625], [0.488, 7.135, 8.591], [10.605, 4.274, 0.125], [11.358, 11.683, 7.482], [0.251, 7.856, 1.09], [13.094, 0.512, 3.246], [8.404, 3.543, 5.445], [11.109, 0.366, 9.285], [1.729, 4.13, 6.449], [10.216, 8.752, 6.08], [9.214, 3.882, 2.678], [8.202, 12.98, 10.87], [7.969, 6.336, 7.599], [3.345, 11.646, 11.593], [5.059, 9.286, 6.856], [10.88, 12.238, 12.515], [11.838, 7.269, 12.993], [13.478, 4.868, 3.596], [2.073, 11.383, 4.855], [13.652, 0.181, 6.634], [2.0, 9.884, 7.51], [5.373, 6.73, 13.645], [5.42, 8.388, 2.844], [11.756, 5.56, 6.759], [0.635, 9.034, 11.578], [5.598, 12.0, 8.968], [13.435, 2.036, 0.642], [6.261, 3.329, 7.955], [11.993, 11.474, 5.041]], "S": [[6.134, 5.325, 6.916], [8.156, 7.884, 6.035], [10.316, 10.126, 4.347], [3.485, 5.693, 0.673], [9.581, 4.666, 7.203], [13.337, 13.544, 1.123], [6.827, 7.306, 1.511], [2.105, 4.261, 3.735], [7.841, 6.955, 9.712], [1.341, 10.949, 10.735], [12.537, 12.33, 9.294], [12.104, 8.81, 11.386], [1.492, 1.402, 7.818], [10.315, 9.755, 8.046], [7.541, 4.803, 3.84], [3.077, 12.966, 13.403], [11.244, 13.348, 4.103], [3.614, 9.287, 8.777], [1.852, 2.637, 0.437], [9.93, 0.744, 11.167], [10.008, 13.48, 7.446], [10.738, 5.377, 2.084], [3.758, 12.919, 9.82], [6.705, 5.156, 12.758], [12.599, 2.675, 2.636], [3.973, 9.724, 1.782], [7.158, 13.596, 9.029], [4.51, 6.802, 4.132], [1.847, 6.4, 7.018], [0.632, 0.628, 11.338], [4.217, 2.53, 8.055], [2.856, 9.35, 5.451], [7.262, 1.992, 6.492], [12.007, 2.412, 9.11], [7.34, 3.358, 9.885], [11.8, 8.459, 1.215], [8.888, 2.944, 0.697], [1.075, 0.778, 4.635], [9.917, 2.484, 4.272], [12.224, 6.039, 8.856], [13.64, 9.205, 7.905], [6.423, 9.965, 4.044], [12.969, 3.901, 5.872], [4.273, 2.227, 11.69], [6.917, 10.164, 13.599], [4.623, 8.062, 12.027], [1.477, 7.209, 10.58], [0.119, 10.859, 3.85], [6.275, 13.035, 2.088], [3.485, 12.664, 3.737], [6.719, 13.563, 12.413], [1.817, 12.104, 6.955], [1.417, 9.327, 13.635], [4.365, 5.561, 10.015], [1.199, 7.617, 3.071], [1.397, 3.986, 10.093], [12.163, 3.012, 12.796], [6.447, 10.233, 10.018], [11.722, 7.227, 5.335], [13.658, 6.046, 13.528], [9.603, 12.492, 0.764], [5.525, 11.566, 6.823], [9.353, 11.138, 11.113], [10.206, 5.911, 12.338]]}}, "structure_relaxed_by_dft": {"cubic_cell_side_angstrom": 13.754, "positions_angstrom": {"Ge": [[2.45, 1.309, 12.646], [3.596, 3.562, 10.151], [2.95, 6.151, 2.701], [5.462, 10.254, 12.11], [7.518, 12.38, 0.367], [5.136, 11.403, 2.921], [6.624, 5.28, 10.39], [0.447, 2.159, 9.733], [0.656, 7.2, 8.796], [10.558, 4.274, 0.064], [11.38, 11.728, 7.587], [0.264, 7.867, 1.129], [13.155, 0.588, 3.366], [7.836, 3.152, 5.065], [11.22, 0.435, 9.375], [1.745, 4.279, 6.421], [10.349, 8.766, 6.079], [8.794, 3.589, 2.344], [8.287, 13.011, 10.938], [8.043, 5.968, 7.183], [3.458, 11.778, 11.716], [5.124, 9.305, 6.91], [10.953, 12.387, 12.632], [11.979, 7.254, 13.024], [13.509, 5.033, 3.731], [2.142, 11.427, 4.985], [13.706, 0.204, 6.679], [2.063, 9.996, 7.681], [5.456, 6.764, 13.602], [5.463, 8.436, 2.801], [11.583, 5.724, 7.114], [0.738, 9.129, 11.716], [5.718, 12.017, 9.021], [13.432, 2.121, 0.801], [6.108, 3.244, 7.825], [12.082, 11.54, 5.157]], "S": [[5.956, 5.245, 6.788], [8.312, 7.776, 5.876], [10.402, 10.252, 4.402], [3.625, 5.629, 0.618], [9.298, 4.26, 6.406], [13.353, 13.671, 1.234], [6.876, 7.36, 1.445], [2.099, 4.325, 3.652], [8.032, 6.707, 9.33], [1.475, 11.049, 10.845], [12.592, 12.4, 9.394], [12.258, 8.888, 11.489], [1.356, 1.634, 7.805], [10.214, 9.88, 8.049], [6.989, 4.4, 3.379], [3.122, 13.105, 13.515], [11.344, 13.462, 4.274], [3.735, 9.379, 8.879], [1.818, 2.685, 0.541], [9.991, 0.758, 11.256], [10.182, 13.655, 7.486], [10.405, 5.154, 2.113], [3.936, 13.024, 9.934], [6.876, 5.313, 12.616], [12.596, 2.736, 2.801], [4.019, 9.825, 1.789], [7.348, 13.554, 9.02], [4.534, 6.871, 4.085], [2.11, 6.43, 7.317], [0.726, 0.65, 11.364], [4.087, 2.488, 8.247], [2.849, 9.375, 5.599], [6.608, 1.732, 6.268], [12.041, 2.523, 9.32], [7.294, 3.243, 9.738], [11.823, 8.312, 1.267], [8.829, 2.866, 0.227], [1.124, 0.799, 4.716], [9.211, 1.943, 3.774], [12.596, 6.061, 9.165], [0.043, 9.306, 8.161], [6.485, 9.98, 4.049], [13.135, 4.207, 5.96], [4.285, 2.334, 11.884], [7.022, 10.25, 13.708], [4.561, 8.201, 12.166], [1.72, 7.37, 10.776], [0.175, 10.935, 3.979], [6.292, 13.119, 2.113], [3.577, 12.705, 3.869], [6.733, 13.591, 12.429], [1.907, 12.216, 7.07], [1.353, 9.478, 0.062], [4.444, 5.624, 10.035], [1.314, 7.686, 3.059], [1.419, 4.07, 10.321], [12.26, 3.076, 12.925], [6.56, 10.281, 10.144], [12.117, 7.513, 5.714], [0.065, 6.069, 13.575], [9.641, 12.698, 0.81], [5.621, 11.598, 6.869], [9.475, 11.198, 11.237], [10.34, 5.935, 12.31]]}}, "run_times": ["melt and quench on a learned NEP in LAMMPS, and an anneal on PET-MAD-S 1.6, 6 runs (100 atoms): 823 to 1,492 s each on 4 vCPUs (AMD EPYC).", "r²SCAN+rVV10 relaxation in VASP, 6 runs (100 atoms): 269 to 1,756 s each on 16 vCPUs (AMD EPYC).", "r²SCAN response to a field in VASP, 4 runs (100 atoms): 1,073 to 2,188 s each on 16 vCPUs (AMD EPYC).", "r²SCAN+rVV10 force constants in VASP, 4 runs (100 atoms): 443 to 595 s each on 16 vCPUs (AMD EPYC).", "r²SCAN+rVV10 elastic constants in VASP, 6 runs (100 atoms): 751 to 1,053 s each on 16 vCPUs (AMD EPYC).", "HSE06 levels in VASP, 4 runs (100 atoms): 135 to 181 s each on 16 vCPUs (AMD EPYC, Intel Xeon).", "r²SCAN optical spectrum in VASP, 4 runs (100 atoms): 428 to 821 s each on 16 vCPUs (AMD EPYC, Intel Xeon)."]}